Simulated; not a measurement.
{"formula": "C8H20N10Ni", "space_group": "P2_1/c", "property": "relaxed structure and formation energy", "method": {"name": "r²SCAN+rVV10", "program": "dft", "known_error": "On molecular and organic crystals with hydrogen in our tests, none with a Hubbard U, it put 14 formation energies 0.1 eV per atom below their measured enthalpies, and made volumes 5% too small, on average. Its competing phases and elements may have used any of our builds. Put on one zero, their energies agreed within 0.13 meV per atom in nine of ten, but about one magnetic run in fifty ended in another state."}, "notes": ["The hull is built from a list of measured and predicted phases of these elements, in the same method. Most of those were relaxed by a learned potential and then loosely by DFT, which in a few left the potential's cell as it was.", "In our tests the cohesive energies of 22 transition metals missed by 0.4 eV per atom on average, and a compound carries its elements' errors in proportion.", "The formation energy leaves out zero-point energy, which matters with so much hydrogen, and in our tests those of compounds rich in N–H bonds lay 0.06 to 0.19 eV per atom below their measured enthalpies.", "The cohesive energy is relative to free atoms, and not to free molecules.", "An organic compound can lie far above the hull and still keep, since its bonds change only over high barriers.", "The groups are judged by their atoms' distances, and leave out bonds to metals.", "A label such as C1 counts that element's sites, in the structure's order.", "Our list of phases has no other structure of this formula, so none was compared.", "In a crystal of molecules, the gap in r²SCAN+rVV10 was typically 35 to 45% narrower than by G₀W₀ in our tests."], "values": {"formation_energy_eV_per_atom": -0.181, "energy_above_hull_meV_per_atom": 80, "cohesive_energy_eV_per_atom": 4.32, "band_gap_eV": 2.59, "gap_is_direct": true, "least_direct_gap_eV": 2.59, "density_g_per_cm3": 1.69, "volume_Å3_per_atom": 7.92, "magnetic_order": "none", "covalent_groups_of_non_metals_per_formula_unit": {"C4H10N5": 2}, "dimensions_of_bonding": 0, "is_polar": false, "nearest_neighbours_Å": {"N–H": 1.01, "C–H": 1.08, "C–N": 1.31, "Ni–N": 1.84}, "neighbours": {"Ni": "4 N at 1.84 Å [NiN₄ square]", "C1 and C2": "3 N at 1.31 to 1.39 Å", "C3 and C4": "3 H at 1.08 to 1.10 Å and 1 N at 1.46 Å", "N1": "2 H at 1.01 Å (117° apart) and 1 C at 1.37 Å", "N2 and N4": "1 H at 1.01 to 1.02 Å, 1 C at 1.31 to 1.32 Å and 1 Ni at 1.84 Å (C–N–Ni 129°)", "N3": "2 C at 1.34 and 1.35 Å (119° apart)", "N5": "3 C (1 at 1.39 and 2 at 1.46 Å)", "H1 and H2": "1 N at 1.01 to 1.02 Å, facing 1 N at 2.02 to 2.22 Å (N–H···N 158 to 165°)", "H3": "1 N at 1.01 Å, facing 1 N at 2.51 Å (N–H···N 166°)", "H4": "1 N at 1.01 Å, facing 1 N at 2.76 Å (N–H···N 127°, beyond van der Waals contact)", "H5, H6, H7, H8, H9 and H10": "1 C at 1.08 to 1.10 Å"}, "lowest_mixture_of_other_formulas": [{"formula": "NH3", "space_group": "P2_13", "share_of_atoms": 0.513, "formation_energy_eV_per_atom": -0.365, "structure_is_from": "the Materials Project"}, {"formula": "C3H6N6", "space_group": "P2_1/c", "share_of_atoms": 0.321, "formation_energy_eV_per_atom": -0.23}, {"formula": "C", "share_of_atoms": 0.141}, {"formula": "Ni", "share_of_atoms": 0.026}], "energy_above_that_mixture_meV_per_atom": 80}, "structure": {"cell": {"a": 6.322, "b": 8.969, "c": 11, "beta": 98.18}, "sites": [["Ni", "2a", 0, 0, 0], ["C", "4e", 0.0353, 0.1079, 0.2457], ["C", "4e", 0.2634, 0.2266, 0.1284], ["C", "4e", 0.443, 0.6763, 0.9694], ["C", "4e", 0.4602, 0.6171, 0.7556], ["N", "4e", 0.0152, 0.594, 0.1374], ["N", "4e", 0.041, 0.5099, 0.3381], ["N", "4e", 0.1729, 0.2196, 0.2317], ["N", "4e", 0.2075, 0.1446, 0.029], ["N", "4e", 0.423, 0.1676, 0.6278], ["H", "4e", 0.0157, 0.1833, 0.4187], ["H", "4e", 0.1112, 0.0797, 0.8022], ["H", "4e", 0.1442, 0.5317, 0.1259], ["H", "4e", 0.2995, 0.1616, 0.9623], ["H", "4e", 0.3255, 0.5869, 0.955], ["H", "4e", 0.3411, 0.699, 0.7159], ["H", "4e", 0.3563, 0.717, 0.4678], ["H", "4e", 0.3777, 0.5145, 0.7724], ["H", "4e", 0.4319, 0.0934, 0.8102], ["H", "4e", 0.4629, 0.161, 0.4401]], "relaxed_in": "r²SCAN+rVV10", "before_relaxation": {"source": "a measured one from the Crystallography Open Database", "space_group": "P2_1/c", "cell": {"a": 6.412, "b": 9.032, "c": 11.239, "beta": 97.05}, "sites": [["Ni", "2a", 0, 0, 0], ["C", "4e", 0.0382, 0.1054, 0.2416], ["C", "4e", 0.2654, 0.2216, 0.1264], ["C", "4e", 0.4432, 0.6812, 0.9699], ["C", "4e", 0.4646, 0.6239, 0.7592], ["N", "4e", 0.0151, 0.595, 0.1442], ["N", "4e", 0.0366, 0.508, 0.3396], ["N", "4e", 0.1763, 0.2158, 0.2282], ["N", "4e", 0.207, 0.1435, 0.0283], ["N", "4e", 0.4247, 0.1751, 0.6266], ["H", "4e", 0.019, 0.174, 0.396], ["H", "4e", 0.101, 0.056, 0.806], ["H", "4e", 0.122, 0.547, 0.137], ["H", "4e", 0.284, 0.156, 0.977], ["H", "4e", 0.3355, 0.6039, 0.9577], ["H", "4e", 0.36, 0.6979, 0.7283], ["H", "4e", 0.3754, 0.7216, 0.47], ["H", "4e", 0.3942, 0.5299, 0.7715], ["H", "4e", 0.4343, 0.1098, 0.7985], ["H", "4e", 0.4701, 0.1653, 0.4531]]}}, "measured": ["Measured at 173 K: a = 6.412 Å, b = 9.032 Å, c = 11.239 Å and β = 97.05° (Zhu et al., Acta Crystallographica E, 2002; COD 2201035). The relaxed volume is 4.4% smaller. In the measured cell, the relaxed fractional coordinates put every atom but H within 0.08 Å of its measured place, and every H within 0.28 Å. A measured place of H is often rough, above all where it was found with X-rays, which hardly see H and put it too near the atom that it is bonded to."], "notes_on_the_results": {"notes": ["DFT reaches this structure both by itself and after a learned potential has taken the relaxation's first steps. No distortion of lower symmetry was looked for, except any that an order of spins or orbitals brings, so the crystal may be unstable against one.", "The strongest bonds, judged by their lengths, form separate NiC₈N₁₀H₂₀ groups, and the shortest contact between those is N–H at 2.02 Å. Between atoms other than H it is N–N at 3.02 Å.", "The formation energy is relative to ferromagnetic fcc Ni, graphite, N₂ molecules and H₂ molecules.", "The relaxed crystal is itself among the listed phases, one from the Materials Project, and the Materials Project or the COD lists a sample in its space group.", "No moments survive from a start with parallel spins.", "The band gap is direct, at Γ."]}, "run_times": {"relaxation_and_ground_state": ["The learned potential PET-OMat, first guess at the structure, which DFT may not use (78 atoms): 23 s on 4 vCPUs (AMD EPYC).", "r²SCAN+rVV10 single point, 2 runs (78 atoms, 16 k-points, spin-polarised): 10 to 20 s each on 16 vCPUs.", "r²SCAN+rVV10 relaxation, 5 runs (78 atoms): from 15 s (12 k-points, 9 steps) to 81 s (16 k-points, 16 steps) on 16 vCPUs, summing to 3.6 min.", "r²SCAN+rVV10 single point with band energies, 2 runs (78 atoms, 16 k-points): 8 s (bands at 25 k-points) and 54 s (bands at 69 k-points) on 16 vCPUs.", "Together these used 84 vCPU-minutes."]}}